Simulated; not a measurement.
{"series": "Wet etching of GeH₂(SiH₃)–SiH₃ by HF", "what_changes": "the number of explicit waters", "about": "These values are gathered from the members' own records, and the series may have further members that aren't given here. A pair of members is compared in the methods that have both. The methods disagree on it if two put it in opposite orders, each by more than any stated margin, and it's otherwise too close to tell if one is within that margin. Signs are counted likewise. A percentage is null where the mean size is within the margin. Agreement between methods doesn't show that they're right.", "quantities": [{"quantity": "the free-energy barrier at 25 °C, in kJ/mol, as the largest rise from the separate reactants, their complex or an intermediate", "methods_and_checks": ["Each cluster is a free molecule, whose name gives the bond that breaks after a dash, or as atoms 1 and 2 of its SMILES, and one step's rate isn't a film's etch rate. The functionals' values are def2-TZVPD single points by PySCF 2.15.1, in SMD water unless another continuum is named, on B3LYP-D4's structures, which a learned potential proposed, and with B3LYP-D4's vibrations. Any CCSD(T) is Psi4 1.11's DLPNO, with MP2's correction to the basis limit and ωB97M-V's solvation. The separate reactants are the cluster alone, and the etchant with its waters, each at 1 mol/L but for water, which is pure. Every method's barrier is along the path whose top is the lowest found by ωB97M-V, though it may start from a minimum beside that path, and every method's highest free energy is on that same path, which needn't be the lowest by the other methods. These calculations missed their check against measurements. ωB97M-V's barriers are 13 kJ/mol (17%) off on average for molecules in water, and order 49 of 53 clearly different pairs rightly, but its differences are about as far off as the measured ones are large. Against films' etch rates it's 27 kJ/mol (30%) off for Si, Ge and their compounds, and 44 (54%) too low for metals' oxides. It orders only 24 of 35 clear pairs of films rightly, and wrongly makes nitride faster than silica in dilute HF, and Ge slower than Si in H₂O₂."], "members": [{"member": "no further water molecules", "note": "Direct.", "ωB97M-V": 195.7, "PBE0-D3(BJ)": 197.4, "r²SCAN-D4": 185.2, "LC-ωPBE-D3(BJ)": 200.2, "CCSD(T)": 210.1, "ωB97M-V in C-PCM": 205.4}, {"member": "2 further water molecules", "note": "Direct.", "ωB97M-V": 190.6, "PBE0-D3(BJ)": 187.4, "r²SCAN-D4": 181.9, "LC-ωPBE-D3(BJ)": 199.3, "CCSD(T)": 212.5, "ωB97M-V in C-PCM": 210.2}, {"member": "3 further water molecules", "note": "Direct.", "ωB97M-V": 173.9, "PBE0-D3(BJ)": 172.6, "r²SCAN-D4": 169.3, "LC-ωPBE-D3(BJ)": 180.8, "CCSD(T)": 192.5, "ωB97M-V in C-PCM": 182.8}, {"member": "4 further water molecules", "note": "Direct.", "ωB97M-V": 172.1, "PBE0-D3(BJ)": 173.2, "r²SCAN-D4": 164.9, "LC-ωPBE-D3(BJ)": 180.2, "ωB97M-V in C-PCM": 182.5}, {"member": "6 further water molecules", "note": "Direct.", "ωB97M-V": 169.4, "PBE0-D3(BJ)": 170.9, "r²SCAN-D4": 165.3, "LC-ωPBE-D3(BJ)": 179.2, "ωB97M-V in C-PCM": 178.3}], "agreement": {"margin": 4.0, "all methods": {"on_each_member's_sign": {"agree": 5, "disagree": 0}, "on_each_pair's_order": {"agree": 6, "disagree": 1, "too_close_to_tell": 3}}, "PBE0-D3(BJ) against ωB97M-V": {"on_each_member's_sign": {"agree": 5, "disagree": 0}, "on_each_pair's_order": {"agree": 7, "disagree": 0, "too_close_to_tell": 3}, "mean_difference": -0.04, "mean_absolute_difference_as_percent_of_the_mean_size": 1.0, "mean_absolute_difference_in_changes_between_members_as_percent_of_their_mean_size": 17.7}, "r²SCAN-D4 against ωB97M-V": {"on_each_member's_sign": {"agree": 5, "disagree": 0}, "on_each_pair's_order": {"agree": 6, "disagree": 0, "too_close_to_tell": 4}, "mean_difference": -7.02, "mean_absolute_difference_as_percent_of_the_mean_size": 3.9, "mean_absolute_difference_in_changes_between_members_as_percent_of_their_mean_size": 23.8}, "LC-ωPBE-D3(BJ) against ωB97M-V": {"on_each_member's_sign": {"agree": 5, "disagree": 0}, "on_each_pair's_order": {"agree": 6, "disagree": 0, "too_close_to_tell": 4}, "mean_difference": 7.6, "mean_absolute_difference_as_percent_of_the_mean_size": 4.2, "mean_absolute_difference_in_changes_between_members_as_percent_of_their_mean_size": 17.4}, "ωB97M-V in C-PCM against ωB97M-V": {"on_each_member's_sign": {"agree": 5, "disagree": 0}, "on_each_pair's_order": {"agree": 7, "disagree": 1, "too_close_to_tell": 2}, "mean_difference": 11.5, "mean_absolute_difference_as_percent_of_the_mean_size": 6.4, "mean_absolute_difference_in_changes_between_members_as_percent_of_their_mean_size": 32.2}, "CCSD(T) against ωB97M-V": {"on_each_member's_sign": {"agree": 3, "disagree": 0}, "on_each_pair's_order": {"agree": 2, "disagree": 0, "too_close_to_tell": 1}, "mean_difference": 18.3, "mean_absolute_difference_as_percent_of_the_mean_size": 9.8, "mean_absolute_difference_in_changes_between_members_as_percent_of_their_mean_size": 34.4}}}, {"quantity": "the path's highest free energy above the separate reactants at 25 °C, in kJ/mol", "methods_and_checks": ["Each cluster is a free molecule, whose name gives the bond that breaks after a dash, or as atoms 1 and 2 of its SMILES, and one step's rate isn't a film's etch rate. The functionals' values are def2-TZVPD single points by PySCF 2.15.1, in SMD water unless another continuum is named, on B3LYP-D4's structures, which a learned potential proposed, and with B3LYP-D4's vibrations. Any CCSD(T) is Psi4 1.11's DLPNO, with MP2's correction to the basis limit and ωB97M-V's solvation. The separate reactants are the cluster alone, and the etchant with its waters, each at 1 mol/L but for water, which is pure. Every method's barrier is along the path whose top is the lowest found by ωB97M-V, though it may start from a minimum beside that path, and every method's highest free energy is on that same path, which needn't be the lowest by the other methods. These calculations missed their check against measurements. ωB97M-V's barriers are 13 kJ/mol (17%) off on average for molecules in water, and order 49 of 53 clearly different pairs rightly, but its differences are about as far off as the measured ones are large. Against films' etch rates it's 27 kJ/mol (30%) off for Si, Ge and their compounds, and 44 (54%) too low for metals' oxides. It orders only 24 of 35 clear pairs of films rightly, and wrongly makes nitride faster than silica in dilute HF, and Ge slower than Si in H₂O₂."], "members": [{"member": "no further water molecules", "ωB97M-V": 195.7, "PBE0-D3(BJ)": 197.4, "r²SCAN-D4": 185.2, "LC-ωPBE-D3(BJ)": 200.2, "CCSD(T)": 210.1, "ωB97M-V in C-PCM": 205.4}, {"member": "2 further water molecules", "ωB97M-V": 190.6, "PBE0-D3(BJ)": 187.4, "r²SCAN-D4": 181.9, "LC-ωPBE-D3(BJ)": 199.3, "CCSD(T)": 212.5, "ωB97M-V in C-PCM": 210.2}, {"member": "3 further water molecules", "ωB97M-V": 173.9, "PBE0-D3(BJ)": 172.6, "r²SCAN-D4": 169.3, "LC-ωPBE-D3(BJ)": 180.8, "CCSD(T)": 192.5, "ωB97M-V in C-PCM": 182.8}, {"member": "4 further water molecules", "ωB97M-V": 172.1, "PBE0-D3(BJ)": 173.2, "r²SCAN-D4": 164.9, "LC-ωPBE-D3(BJ)": 180.2, "ωB97M-V in C-PCM": 182.5}, {"member": "6 further water molecules", "ωB97M-V": 169.4, "PBE0-D3(BJ)": 170.9, "r²SCAN-D4": 165.3, "LC-ωPBE-D3(BJ)": 179.2, "ωB97M-V in C-PCM": 178.3}], "agreement": {"margin": 4.0, "all methods": {"on_each_member's_sign": {"agree": 5, "disagree": 0}, "on_each_pair's_order": {"agree": 6, "disagree": 1, "too_close_to_tell": 3}}, "PBE0-D3(BJ) against ωB97M-V": {"on_each_member's_sign": {"agree": 5, "disagree": 0}, "on_each_pair's_order": {"agree": 7, "disagree": 0, "too_close_to_tell": 3}, "mean_difference": -0.04, "mean_absolute_difference_as_percent_of_the_mean_size": 1.0, "mean_absolute_difference_in_changes_between_members_as_percent_of_their_mean_size": 17.7}, "r²SCAN-D4 against ωB97M-V": {"on_each_member's_sign": {"agree": 5, "disagree": 0}, "on_each_pair's_order": {"agree": 6, "disagree": 0, "too_close_to_tell": 4}, "mean_difference": -7.02, "mean_absolute_difference_as_percent_of_the_mean_size": 3.9, "mean_absolute_difference_in_changes_between_members_as_percent_of_their_mean_size": 23.8}, "LC-ωPBE-D3(BJ) against ωB97M-V": {"on_each_member's_sign": {"agree": 5, "disagree": 0}, "on_each_pair's_order": {"agree": 6, "disagree": 0, "too_close_to_tell": 4}, "mean_difference": 7.6, "mean_absolute_difference_as_percent_of_the_mean_size": 4.2, "mean_absolute_difference_in_changes_between_members_as_percent_of_their_mean_size": 17.4}, "ωB97M-V in C-PCM against ωB97M-V": {"on_each_member's_sign": {"agree": 5, "disagree": 0}, "on_each_pair's_order": {"agree": 7, "disagree": 1, "too_close_to_tell": 2}, "mean_difference": 11.5, "mean_absolute_difference_as_percent_of_the_mean_size": 6.4, "mean_absolute_difference_in_changes_between_members_as_percent_of_their_mean_size": 32.2}, "CCSD(T) against ωB97M-V": {"on_each_member's_sign": {"agree": 3, "disagree": 0}, "on_each_pair's_order": {"agree": 2, "disagree": 0, "too_close_to_tell": 1}, "mean_difference": 18.3, "mean_absolute_difference_as_percent_of_the_mean_size": 9.8, "mean_absolute_difference_in_changes_between_members_as_percent_of_their_mean_size": 34.4}}}]}